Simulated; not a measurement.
{"property": "adsorption energy", "adsorbate": "CH4", "adsorbate_name": "methane", "adsorbate_formula": "CH4", "surface": "bare NiAl(110)", "series": ["Adsorption of the hydrides of C, N, O and F on bare NiAl(110), changing the element", "Adsorption of the fluoromethanes on bare NiAl(110), changing the number of F", "Adsorption of CHx on bare NiAl(110), changing the number of H", "Adsorption of compounds of C on bare NiAl(110), changing the ligands", "Adsorption of the compounds MH4 on bare NiAl(110), changing the central atom M", "Adsorption of CH4 on bare silicides and aluminides, changing the compound"], "definition": "The energy of the slab with one adsorbate, less those of the relaxed clean slab and the free adsorbate, so that a negative one means binding. It has no zero-point, thermal or spin–orbit term.", "method": "Plane-wave PAW DFT, with a dipole correction and Gaussian smearing of 0.2 eV, extrapolated to none. r²SCAN+rVV10 relaxed the slabs at a cutoff of 570 eV with a shifted 2×2 mesh, and their energies are single points with a Γ-centred 3×3 mesh. rev-vdW-DF2 and vdW-DF2 each relaxed the lowest structure and its references again, with no search of its own (so a looser form may be lower in it) and with the slab scaled to its own lattice, at 510 eV (570 for vdW-DF2). The free adsorbate is in a box, at Γ with 0.01 eV of smearing. The DFT code's cutoffs are the middle of a smooth edge, and its single points have its search for lower electronic states. The slab's runs have no spin.", "slab": "The slab was cut from the bulk crystal, with 4 atomic layers. The lowest 2 are held at the bulk's places. Its cell has 32 Ni and 32 Al, and one adsorbate on one side, which is 1.08 per nm².", "search": "The learned potential PET-MAD with D3 and another learned potential proposed poses from 208 starts and 48 further moves. DFT took a few steps in 10 trials, and went on to relax 4. The search was for the whole molecule, and didn't look for its reactions, whose products may lie much lower. Starts were put in contact, so a barrier may lie between the gas and a structure here.", "known_errors": "Against 16 measured energies of NH₃ and small organic molecules on Cu, Ag, Au and Pt, r²SCAN+rVV10 failed our check. It missed them by 0.22 eV on average (31% of their mean), always binding too strongly, and changes between like cases by 0.22 eV (42%). The other methods' errors in the energies were 11% in rev-vdW-DF2, 34% in vdW-DF2 and 55% in RPBE (4 cases). Against the RPA on its own structures, on Cu, Ru, Mo and TiN, r²SCAN+rVV10 bound molecules more strongly by 0.42 eV on average (44%, in 38 cases), and atoms and radicals by 0.45 eV (12%, in 17). rev-vdW-DF2 did so by 21% and 13%. In 70 random cases, two searches that were at least as thorough as this one differed by over 0.05 eV in five (by up to 1.2 eV, or about 50%), and in a sixth only one of them found a minimum with the molecule whole. So a lower structure is missed in a few per cent or more. In 25 cases, 1.3 to 2 times the area moved the energy by 0.02 eV on average (1%), and 0.19 at most. On ten metallic faces two more held layers moved CO's and O's energies by 0.06 eV on average (2%), and by 0.13 at most.", "adsorption_energy_eV": {"r²SCAN+rVV10": -0.12, "rev-vdW-DF2": -0.11, "vdW-DF2": -0.12}, "agreement": "The 3 functionals agree on the sign. They span 0.01 eV, or 8% of r²SCAN+rVV10's value.", "in_r²SCAN+rVV10": {"geometry": {"about": "A bond here is a distance within 0.4 Å of the sum of two covalent radii, or 0.3 Å with H.", "binding": "No atom of it is within bonding distance of the surface, and it has no ordinary hydrogen bond.", "pair_that_comes_nearest_to_a_bond_ang": {"adsorbate C to surface Al": 3.66}, "height_of_its_lowest_C_over_the_outermost_Al_and_Ni_ang": 3.71, "its_most_changed_bonds_free_and_adsorbed_ang": {"C–H": [[1.087, 1.09], [1.087, 1.089], [1.088, 1.089], [1.088, 1.088]]}, "largest_move_in_the_slab_but_for_H_ang": {"Al": 0.01}, "shortest_distance_to_its_periodic_images_ang": 8.12}, "parts_of_the_energy_eV": {"straining_the_slab": 0.0, "straining_the_adsorbate": 0.0, "joining_the_two_in_those_shapes": -0.12}, "rVV10's_term_within_the_whole_eV": -0.09, "bader_charges_e": {"net_on_the_adsorbate's_atoms": -0.02}, "dipole_of_the_free_adsorbate_debye": 0.0, "work_function_clean_and_covered_eV": [4.87, 4.79], "vibrations": {"about": "Harmonic and unscaled. The slab is fixed. Modes against the surface are rough, and those under 100 cm⁻¹ aren't listed.", "free_per_cm": [3151, 3149, 3149, 3031, 1561, 1561, 1326, 1325, 1325], "adsorbed_per_cm": [3141, 3133, 3128, 3013, 1551, 1550, 1322, 1318, 1315, 115], "change_of_zero_point_energy_on_adsorption_eV": 0.01}, "structure": {"about": "In Å, from the slab's nearest atom, with z along the outward normal.", "cell_ang": [[11.43, 0.0, 0.0], [-5.715, 8.082, 0.0], [0.0, 0.0, 23.0]], "adsorbate": ["C 0.11 0.56 3.61", "H 0.13 -0.46 3.24", "H 0.12 0.55 4.70", "H -0.79 1.06 3.26", "H 0.99 1.10 3.25"], "nearest_atoms_of_the_slab": ["Al 0.00 0.00 0.00", "Ni 1.43 2.02 -0.19", "Ni -1.43 2.02 -0.19", "Al 2.86 0.00 0.01", "Ni 1.43 -2.02 -0.19", "Al -2.86 0.00 0.01", "Ni -1.43 -2.02 -0.19", "Al 0.00 4.04 0.01", "Al 2.86 4.04 0.01", "Al 0.00 -4.04 0.01"]}}, "as_the_other_functionals_relaxed_it": {"rev-vdW-DF2": {"lattice_longer_by_percent": 0.8, "distance_from_its_C_to_Al_ang": 3.76}, "vdW-DF2": {"lattice_longer_by_percent": 2.8, "distance_from_its_C_to_Al_ang": 3.98}}, "orbital_levels_from_the_vacuum_eV": {"about": "An empty level within 1.2 eV of the vacuum is left out.", "r²SCAN+rVV10": {"free_adsorbate": {"highest_filled": -9.78}}}, "runs_below": "They are those on the slab with its adsorbate, and any that ran out of memory. The references' had like inputs, and are left out with their warnings. The first steps were stopped after six on purpose, which the DFT code can call a failure.", "run_times": ["relaxations with a learned potential, and not DFT (69 atoms): 16 s on one shared H100.", "search for poses with the learned potential PET-MAD-S 1.6.0 and D3 (69 atoms): 525 s on 16 vCPUs (Intel Xeon).", "r²SCAN+rVV10 first steps from several poses in the DFT code, 3 runs (69 atoms): 285 to 896 s each on 8 vCPUs (AMD EPYC, Intel Xeon).", "r²SCAN+rVV10 relaxation, 3 runs (69 atoms): 34 to 99 s each on 8 vCPUs (AMD EPYC, Intel Xeon).", "r²SCAN+rVV10 forces at displaced structures, for vibrations, in the DFT code, 2 runs (69 atoms): 1,374 to 2,089 s each on 8 vCPUs (AMD EPYC).", "r²SCAN+rVV10 single point, 5 runs (69 atoms): 179 to 487 s each on 8 vCPUs (AMD EPYC, Intel Xeon).", "rev-vdW-DF2 relaxation (69 atoms): 251 s on 8 vCPUs (AMD EPYC).", "rev-vdW-DF2 single point (69 atoms): 52 s on 8 vCPUs (AMD EPYC).", "vdW-DF2 relaxation (69 atoms): 260 s on 8 vCPUs (Intel Xeon).", "vdW-DF2 single point (69 atoms): 104 s on 8 vCPUs (AMD EPYC)."]}